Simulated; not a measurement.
{"formula": "Zr6BP2", "space_group": "P-62m", "property": "relaxed structure and formation energy", "method": {"name": "r²SCAN", "program": "dft", "known_error": "On compounds other than oxides and halides in our tests, it missed measured formation enthalpies by 0.06 eV per atom and volumes by 1.6% on average. Its competing phases and elements may have used any of our builds. Put on one zero, their energies agreed within 0.13 meV per atom in nine of ten, but about one magnetic run in fifty ended in another state."}, "notes": ["A learned potential took the relaxation's first steps, and DFT finished it. No distortion of lower symmetry was looked for, except any that an order of spins or orbitals brings, so the crystal may be unstable against one.", "The hull is built from a list of measured and predicted phases of these elements, in the same method. Most of those were relaxed by a learned potential and then loosely by DFT, which in a few left the potential's cell as it was.", "In our tests the cohesive energies of 22 transition metals missed by 0.4 eV per atom on average, and a compound carries its elements' errors in proportion.", "The states at the Fermi level are averaged over about 0.1 eV.", "A label such as Zr1 counts that element's sites, in the structure's order.", "Our list of phases has no other structure of this formula, so none was compared."], "values": {"formation_energy_eV_per_atom": -0.964, "energy_above_hull_meV_per_atom": 41, "cohesive_energy_eV_per_atom": 6.2, "band_gap_eV": 0.0, "states_at_fermi_level_per_eV_per_atom": 0.22, "unenhanced_sommerfeld_coefficient_mJ_per_K2_per_mol_of_atoms": 0.51, "density_g_per_cm3": 6.36, "volume_Å3_per_atom": 18.0, "magnetic_order": "none", "dimensions_of_bonding": 3, "is_polar": false, "nearest_neighbours_Å": {"Zr–B": 2.52, "Zr–P": 2.77}, "neighbours": {"Zr1": "4 P at 2.83 Å, 1 B at 2.94 Å and 12 Zr (6 at 3.09 to 3.14 and 6 at 3.64 to 3.76 Å)", "Zr2": "2 B at 2.52 Å (93° apart), 2 P at 2.77 Å and 10 Zr (8 at 3.02 to 3.14 and 2 at 3.64 Å) [ZrB₂P₂ tetrahedron, angles 93 to 117°]", "B": "9 Zr (6 at 2.52 and 3 at 2.94 Å)", "P": "9 Zr (3 at 2.77 and 6 at 2.83 Å)"}, "lowest_mixture_of_other_formulas": [{"formula": "Zr3P", "space_group": "P4_2/n", "share_of_atoms": 0.711, "formation_energy_eV_per_atom": -0.944, "structure_is_from": "the Materials Project"}, {"formula": "ZrB2", "space_group": "P6/mmm", "share_of_atoms": 0.167, "formation_energy_eV_per_atom": -1.063, "structure_is_from": "the Materials Project"}, {"formula": "Zr7P4", "space_group": "C2/m", "share_of_atoms": 0.122, "formation_energy_eV_per_atom": -1.286, "structure_is_from": "the Materials Project"}], "energy_above_that_mixture_meV_per_atom": 41}, "structure": {"cell": {"a": 7.17, "c": 3.638}, "sites": [["Zr", "3f", 0.4096, 0, 0], ["Zr", "3g", 0.7572, 0, 0.5], ["B", "1a", 0, 0, 0], ["P", "2d", "1/3", "2/3", 0.5]], "relaxed_in": "r²SCAN", "before_relaxation": {"source": "a calculated one from the Open Quantum Materials Database", "space_group": "P-62m", "cell": {"a": 7.185, "c": 3.638}, "sites": [["Zr", "3f", 0.4095, 0, 0], ["Zr", "3g", 0.7566, 0, 0.5], ["B", "1a", 0, 0, 0], ["P", "2d", "1/3", "2/3", 0.5]]}}, "notes_on_the_results": {"notes": ["Through its 4 P, Zr1 shares edges with 8 Zr, and corners with 16 Zr (Zr–P–Zr 68 to 140°). Through its 2 P, Zr2 shares edges with 2 Zr, and corners with 12 Zr (Zr–P–Zr 68 to 140°). That count leaves out B.", "The formation energy is relative to ω-Zr (lower in r²SCAN than its usual form), α-rhombohedral B and black P (measured enthalpies usually start from red P or else from white P, which lies higher).", "No lower state came from starting with parallel spins."]}, "run_times": {"relaxation_and_ground_state": ["The learned potential PET-MAD, first guess at the structure, which DFT may not use (9 atoms): 12 s on 4 vCPUs (Intel Xeon).", "r²SCAN single point, 5 runs (9 atoms): from 10 s (250 k-points, light settings) to 17 s (686 k-points) on 4 vCPUs (AMD EPYC), summing to 69 s.", "r²SCAN relaxation (9 atoms, 270 k-points, 4 steps): 21 s on 4 vCPUs (AMD EPYC).", "r²SCAN single point with band energies (9 atoms, 396 k-points, bands at 132 k-points): 11 s on 16 vCPUs (AMD EPYC).", "Together these used 9.7 vCPU-minutes."]}}